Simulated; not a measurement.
{"formula": "Sc5SnBi4", "space_group": "I4/m", "property": "Bader charges", "method": {"name": "r²SCAN+rVV10, with Bader's analysis of the density", "program": "our DFT code", "known_error": "In our tests on over 100 crystals, our DFT code's and VASP's mean charges of an element differed by 0.01 e in the median, and by about 0.3 e at most, in perchlorates, where our DFT code's match a calculation with all the electrons."}, "notes": ["A Bader charge is not an oxidation state: in a salt it's usually smaller, and in an alloy it also counts how the atoms share the space.", "Our own script averages the atoms' charges, and gives any maximum of the density on a bond between two like atoms of a non-metal or metalloid to those atoms.", "Electrons between the atoms, as in an electride, count as an atom's unless the density has a maximum there.", "The values leave out spin–orbit coupling."], "structure": {"cell": {"a": 9.426, "c": 5.963}, "sites": [["Sc", "2a", 0, 0, 0], ["Sc", "8h", 0.205, 0.4009, 0], ["Sn", "2b", 0, 0, 0.5], ["Bi", "8h", 0.098, 0.6993, 0]], "relaxed_in": "r²SCAN+rVV10", "starting_structure": "a calculated one from the Alexandria database"}, "values": {"mean_charges_e": {"Sc": 1.53, "Sn": -1.65, "Bi": -1.5}, "mean_basin_volumes_Å3": {"Sc": 12.8, "Sn": 39.4, "Bi": 40.4}}, "ground_state": {"method": "r²SCAN+rVV10", "program": "our DFT code", "energy_above_hull_meV_per_atom": 54, "magnetic_order": "none"}, "run_times": {"this_property": ["Our DFT code, r²SCAN+rVV10 single point with Bader charges (10 atoms, 320 k-points): 12 s on 16 vCPUs (AMD EPYC)."]}}